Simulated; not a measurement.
{"formula": "SrPd2Al9", "space_group": "P6/mmm", "property": "electric field gradients and quadrupole couplings", "method": {"name": "r²SCAN", "program": "our DFT code", "known_error": "In our tests on 74 crystals, 83 quadrupole couplings of various elements lay typically 10% from the measured ones, and within 25% four times in five, though small ones can be far off."}, "notes": ["The gradients are for atoms at rest. Vzz is the tensor's principal value of largest size. A coupling is the size of eQVzz/h, for the isotope's tabulated quadrupole moment Q (Stone, IAEA, INDC(NDS)-0833, 2021). A site's number counts its element's sites in the structure's order.", "The gradient at Pd is what is left of large parts that cancel. In our repeats of gradients over 0.3 × 10²¹ V/m² that passed our other checks, our DFT code's and VASP's sizes differed by over a quarter at 3 of 36 sites of Pd and 12 of 55 of Pt."], "caution": "Some of these results are doubtful; see the notes after them.", "values": {"sites": {"Sr": {"Vzz_1e21_V_per_m2": -0.83, "asymmetry": 0.0, "isotope": "87Sr", "quadrupole_coupling_size_MHz": 6.13, "highest_NQR_line_MHz": 1.02}, "Pd": {"Vzz_1e21_V_per_m2": -3.38, "asymmetry": 0.0, "isotope": "105Pd", "quadrupole_coupling_size_MHz": 53.9, "highest_NQR_line_MHz": 16.2}, "Al1": {"Vzz_1e21_V_per_m2": -4.84, "asymmetry": 0.43, "Vzz_axis": "at right angles to c (towards a neighbouring Pd)", "isotope": "27Al", "quadrupole_coupling_size_MHz": 17.1, "highest_NQR_line_MHz": 4.97}, "Al2": {"Vzz_1e21_V_per_m2": -0.14, "asymmetry": 0.17, "Vzz_axis": "along c", "isotope": "27Al", "quadrupole_coupling_size_MHz": 0.51, "highest_NQR_line_MHz": 0.152}}}, "structure": {"cell": {"a": 8.119, "c": 4.011}, "sites": [["Sr", "1a", 0, 0, 0], ["Pd", "2c", "1/3", "2/3", 0], ["Al", "3f", 0.5, 0, 0], ["Al", "6m", 0.2076, 0.4152, 0.5]], "relaxed_in": "r²SCAN", "starting_structure": "a calculated one from the Alexandria database"}, "ground_state": {"method": "r²SCAN", "program": "our DFT code", "energy_above_hull_meV_per_atom": 74, "magnetic_order": "none"}, "notes_on_the_results": {"notes": ["At Al2, a coarser mesh of k-points changes the gradient by 17%.", "By Löwdin's projections, Al1's p orbital along the axis of Vzz holds 0.84 electrons, and the two across it 0.64 each on average; Al2's p orbital along the axis of Vzz holds 0.72 electrons, and the two across it 0.73 each on average. These counts move charge from anions to cations, so they compare only between sites with like neighbours, and to about 0.03 electron. In our tests such counts followed large changes of a gradient, but not always those of about 10%.", "At Sr and Pd, a coarser mesh of k-points may change the gradient by up to a quarter, or by 0.04 × 10²¹ V/m² where it is small.", "The remaining notes are on the crystal's structure and ground state.", "Another structure of this formula, one from Alexandria in space group I4_1/amd, lies 51 meV per atom below the crystal."]}, "run_times": {"this_property": ["Our DFT code, r²SCAN single point with electric field gradients (12 atoms, 1,024 k-points): 10 s on 16 vCPUs (Intel Xeon).", "Our DFT code, r²SCAN single point with electric field gradients (12 atoms, 432 k-points): 22 s on 4 vCPUs (Intel Xeon).", "Our DFT code, r²SCAN single point (12 atoms, 432 k-points): 27 s on 4 vCPUs (Intel Xeon).", "Together these used 5.9 vCPU-minutes."]}}